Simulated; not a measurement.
{"property": "hyperfine couplings of a paramagnetic defect, as ESR and ENDOR would see them", "host": "zinc-blende InP", "formula": "InP", "defect": "Sn on a site of In next to a vacancy of P", "symbol": "Sn_In–v_P", "charge": 1, "spin_S": "1/2", "method": "Every coupling is calculated by DFT, and not measured, in the plane-wave PAW program VASP 6.6.1 (a patched build), with the tensors as in Szász, Hornos, Marsman and Gali (Phys. Rev. B 88, 075202). Each is under its method's name: the screened hybrid HSE06; DD-PBE0, an unscreened hybrid with a share of 1/ε∞ = 0.103 of exact exchange (with ε∞ from r²SCAN in our DFT code); the meta-GGA r²SCAN; or the GGA PBEsol. With less exact exchange a trapped carrier tends to spread further. The cell has 216 sites, on r²SCAN's lattice from our DFT code, with one mean-value k-point, a cutoff of 400 eV and the PAW files In, P_GW and Sn_d_GW. The starting structure and the spin came from an earlier search over sites, shapes and spins, in r²SCAN and HSE06 in our DFT code. HSE06 relaxed it at that spin, aiming at forces under 0.05 eV/Å. Each method was then made self-consistent at that one structure and spin, from HSE06's orbitals. To show the one k-point's error, which is probably smaller in the hybrids, PBEsol was also run on a 2×2×2 Monkhorst–Pack mesh. It leaves out the frozen core's polarisation at In, P and Sn. No quadrupole coupling is given for In, as the field gradient there depends too much on the PAW file or on spin–orbit coupling. The calculation is scalar-relativistic, with no spin–orbit coupling, and so has no g shift and no orbital term. It has no vibrations either. Nuclear spins, moments and abundances are from EasySpin's table, after Stone (IAEA INDC(NDS)-0658 and 0650).", "lab_check": "For nuclei other than transition-metal guests' own, the method passed its check against 73 measured couplings of 45 centres: HSE06's median error in a coupling's size was 7%, with 65 within 30%. DD-PBE0's was 7%, r²SCAN's 10% and PBEsol's 19%. HSE06's median error in 16 measured quadrupole couplings' sizes was 8%, and 58 of 71 centres had the point group of their source's model. Signs weren't checked, and many of the measured values were read from abstracts or from others' tables. Another 8 measured centres have no finished calculation.", "known_error": "In tests in HSE06 on a few centres, the largest coupling of the atom with the most spin changed by up to 7% in a cell twice as large (5 centres, in SiC, AlN, Si₃N₄ and HfO₂), by up to 3% with a higher cutoff and finer grids (9 centres), and by under 1% when relaxed further (10). In the first two of those tests, weaker couplings changed by up to 11% and 6%. All of those were at the Γ point. For five more centres in smaller cells of InGaZnO₄, In₂O₃ and ZnO, three of them at a mean-value point, the higher cutoff and finer grids changed none by over 4%. In narrower gaps the spin reaches further, and the errors are larger: for Se⁺ in Si, in PBEsol, 512 sites on a mesh changed the nearest Si's coupling by about 20%, and a weaker one by over a factor of two. Each PAW file was tested on a few small radicals or free ions, against all-electron X2C in PySCF in the same functional, with the coupling's operator by our own code. Each isotope below has VASP's error in a for the worst test with s-like spin, and for the worst with pure p or d spin, whose a comes from polarisation alone, where there was such a test. Those errors are percentages of the all-electron HSE06 value, and a positive one lies on the side away from zero. With p or d spin, much of r²SCAN's and PBEsol's difference from HSE06 in a is this error in the core's treatment, so b and the atoms' spins compare the functionals more fairly. The field gradients weren't tested in that way. Quadrupole couplings of B, Zn, Ga, Ge and In may be somewhat off. Searching 61 defects again, with three times the random moves, found a lower state at 7 of their 183 stable charges (4%).", "definitions": "Couplings are for H = S·A·I, with the state's whole spin S, and include the sign of the isotope's magnetic moment. The isotropic part a is the contact term. The axial part b is half of the dipolar principal value of largest size, so an axial tensor has a + 2b along its axis and a − b across it. At g = 2, 28.0 MHz splits a line by 1 mT. Vzz is the electric field gradient's principal value of largest size, and η is |Vxx − Vyy|/|Vzz|. In the methods other than HSE06, b and Vzz are from the principal values whose axes lie nearest to HSE06's. An atom's spin is the net spin, in electrons, of all the space that is nearer to it than to any other atom, so a vacancy's is shared among its neighbours. The parts by angular momentum are those within its PAW sphere, which misses much of a diffuse orbital and can take in some of a neighbour's. Places are in Å from the defect's middle. They and the axes are in the Cartesian frame of the primitive cell below. A small v is a vacancy.", "notes": ["In the search this charge was never the lowest, at any Fermi level in the gap, so it would be seen only out of equilibrium, as after light or irradiation."], "structure_in_HSE06": {"in_words": "One Sn lies 0.35 Å from a 4-fold site of In, with 3 P at 2.61 Å. A 4-fold site of P is empty, 2.21 Å from the Sn.", "atoms_as_element_x_y_z_spin": ["Sn 0.64 -0.64 0.64 0.11", "In -2.14 -0.73 -2.02 0.18", "In -2.15 2.02 0.74 0.18", "P -0.57 -2.27 2.27 0.03", "P 2.28 -2.28 -0.56 0.05", "P 2.28 0.56 2.28 0.05", "In 1.03 2.32 -2.32 0.03"]}, "spin_on_all_atoms_by_element": {"HSE06": {"In": 0.51, "P": 0.38, "Sn": 0.11}, "DD-PBE0": {"In": 0.49, "P": 0.4, "Sn": 0.11}, "r²SCAN": {"In": 0.48, "P": 0.41, "Sn": 0.11}, "PBEsol": {"In": 0.48, "P": 0.42, "Sn": 0.11}, "PBEsol on the mesh": {"In": 0.45, "P": 0.45, "Sn": 0.11}}, "isotopes": {"¹¹⁹Sn": {"I": "1/2", "γ/2π_MHz/T": -15.966, "natural_abundance_percent": 8.59, "tests_on_radicals": {"with s-like spin": {"all_electron_a_in_HSE06_MHz": -4108, "VASP's_error_percent": {"HSE06": -2, "r²SCAN": -3, "PBEsol": 4}}, "with pure p spin": {"all_electron_a_in_HSE06_MHz": -1134, "VASP's_error_percent": {"HSE06": -9, "r²SCAN": -22, "PBEsol": 8}}, "VASP's_error_in_b_in_HSE06_percent": 0}}, "¹¹⁵In": {"I": "9/2", "γ/2π_MHz/T": 9.386, "Q_barn": 0.77, "natural_abundance_percent": 95.71, "tests_on_radicals": {"with s-like spin": {"all_electron_a_in_HSE06_MHz": 3007, "VASP's_error_percent": {"HSE06": -1, "r²SCAN": 1, "PBEsol": 4}}, "with pure p spin": {"all_electron_a_in_HSE06_MHz": -489, "VASP's_error_percent": {"HSE06": 8, "r²SCAN": 53, "PBEsol": 2}}, "VASP's_error_in_b_in_HSE06_percent": 2}}, "³¹P": {"I": "1/2", "γ/2π_MHz/T": 17.251, "natural_abundance_percent": 100.0, "tests_on_radicals": {"with s-like spin": {"all_electron_a_in_HSE06_MHz": 1159, "VASP's_error_percent": {"HSE06": 2, "r²SCAN": -4, "PBEsol": 3}}, "with pure p spin": {"all_electron_a_in_HSE06_MHz": 131, "VASP's_error_percent": {"HSE06": 14, "r²SCAN": -21, "PBEsol": 31}}, "VASP's_error_in_b_in_HSE06_percent": -1}}}, "about_the_shells": "No symmetry was imposed on the runs. The approximate point group has those of the crystal's operations that keep the nearby atoms within 0.07 Å (0.2 Å in a flexible network, if its bonds match), and the main spins and their couplings within 15%, in HSE06 or on a mesh if one was run. Spins and tensors are averaged over it, since the supercell and its k-point often have less symmetry than the defect. Where they split like nuclei by more than that, the group found is too low. A shell is the nuclei of one element that lie about as far from the defect's middle and whose principal values match within about 5% of the largest, by symmetry or by chance. Its values are their mean, and its place, neighbours and axis are those of one of them. Only the defect's own atoms, those with the most spin and the most strongly coupled are given, and none that lies nearly as close to the defect's image in the next cell. The values are for one frozen structure, whose spin can be gathered on fewer atoms than ESR finds. A real centre that hops or tunnels between like distortions shows their average, and one on another of the host's sites may differ.", "approximate_point_group": "Cs", "shells": [{"nucleus": "¹¹⁹Sn", "count": 1, "role": "the defect's own", "place_Å": "0.64 -0.64 0.64", "from_the_nearest_atom_with_the_most_spin_Å": 3.85, "neighbours": "3 P at 2.61 Å", "spin_on_each_atom": {"HSE06": 0.107, "DD-PBE0": 0.106, "r²SCAN": 0.107, "PBEsol": 0.106, "PBEsol on the mesh": 0.107}, "spin_in_its_sphere_in_HSE06": {"s": 0.104, "p": 0.018, "f": 0.001}, "isotropic_a_MHz": {"HSE06": -5066, "DD-PBE0": -4850, "r²SCAN": -5554, "PBEsol": -4581, "PBEsol on the mesh": -4508}, "axial_b_MHz": {"HSE06": -46.0, "DD-PBE0": -41.6, "r²SCAN": -46.7, "PBEsol": -37.8, "PBEsol on the mesh": -40.4}, "principal_values_in_HSE06_MHz": [-5158, -5022, -5017], "axis_of_b_in_HSE06": "0.37 -0.66 0.66"}, {"nucleus": "¹¹⁵In", "count": 2, "role": "the one with the most spin in HSE06", "place_Å": "-2.15 2.02 0.74", "neighbours": "3 P at 2.55 to 2.58 Å", "spin_on_each_atom": {"HSE06": 0.183, "DD-PBE0": 0.167, "r²SCAN": 0.173, "PBEsol": 0.149, "PBEsol on the mesh": 0.152}, "spin_in_its_sphere_in_HSE06": {"s": 0.035, "p": 0.086, "d": 0.004}, "isotropic_a_MHz": {"HSE06": 852, "DD-PBE0": 793, "r²SCAN": 841, "PBEsol": 725, "PBEsol on the mesh": 765}, "axial_b_MHz": {"HSE06": 49.8, "DD-PBE0": 46.3, "r²SCAN": 49.8, "PBEsol": 40.9, "PBEsol on the mesh": 41.6}, "principal_values_in_HSE06_MHz": [952, 806, 799], "axis_of_b_in_HSE06": "-0.49 0.57 0.66"}, {"nucleus": "³¹P", "count": 2, "place_Å": "2.28 0.56 2.28", "from_the_nearest_atom_with_the_most_spin_Å": 4.91, "neighbours": "3 In at 2.56 to 2.57 Å and 1 Sn at 2.61 Å", "spin_on_each_atom": {"HSE06": 0.051, "DD-PBE0": 0.05, "r²SCAN": 0.054, "PBEsol": 0.049, "PBEsol on the mesh": 0.051}, "spin_in_its_sphere_in_HSE06": {"s": 0.006, "p": 0.024}, "isotropic_a_MHz": {"HSE06": 123, "DD-PBE0": 119, "r²SCAN": 130, "PBEsol": 120, "PBEsol on the mesh": 114}, "axial_b_MHz": {"HSE06": 15.2, "DD-PBE0": 14.9, "r²SCAN": 15.5, "PBEsol": 13.9, "PBEsol on the mesh": 15.3}, "principal_values_in_HSE06_MHz": [153, 108, 107], "axis_of_b_in_HSE06": "0.65 0.39 0.66"}, {"nucleus": "³¹P", "count": 2, "place_Å": "-3.60 0.67 -3.59", "from_the_nearest_atom_with_the_most_spin_Å": 2.55, "neighbours": "4 In at 2.55 to 2.58 Å", "spin_on_each_atom": {"HSE06": 0.052, "DD-PBE0": 0.05, "r²SCAN": 0.054, "PBEsol": 0.047, "PBEsol on the mesh": 0.051}, "spin_in_its_sphere_in_HSE06": {"s": 0.005, "p": 0.024, "d": 0.001}, "isotropic_a_MHz": {"HSE06": 93.0, "DD-PBE0": 84.5, "r²SCAN": 98.1, "PBEsol": 79.6, "PBEsol on the mesh": 74.3}, "axial_b_MHz": {"HSE06": 16.1, "DD-PBE0": 15.6, "r²SCAN": 16.4, "PBEsol": 14.1, "PBEsol on the mesh": 16.0}, "principal_values_in_HSE06_MHz": [125, 77.8, 76.0], "axis_of_b_in_HSE06": "0.64 -0.39 0.66"}, {"nucleus": "¹¹⁵In", "count": 2, "place_Å": "-5.07 5.07 0.84", "from_the_nearest_atom_with_the_most_spin_Å": 4.22, "neighbours": "4 P at 2.55 to 2.58 Å", "spin_on_each_atom": {"HSE06": 0.013, "DD-PBE0": 0.013, "r²SCAN": 0.012, "PBEsol": 0.012, "PBEsol on the mesh": 0.011}, "spin_in_its_sphere_in_HSE06": {"s": 0.004, "p": 0.008, "d": 0.002}, "isotropic_a_MHz": {"HSE06": 85.8, "DD-PBE0": 85.3, "PBEsol": 85.7, "PBEsol on the mesh": 70.2}, "axial_b_MHz": {"HSE06": 5.35, "DD-PBE0": 5.19, "r²SCAN": 5.41, "PBEsol": 4.88, "PBEsol on the mesh": 4.62}, "principal_values_in_HSE06_MHz": [96.5, 81.1, 79.8], "axis_of_b_in_HSE06": "-0.44 0.42 0.79"}, {"nucleus": "¹¹⁵In", "count": 2, "place_Å": "3.79 -3.79 0.86", "from_the_nearest_atom_with_the_most_spin_Å": 7.27, "neighbours": "4 P at 2.55 to 2.57 Å", "spin_on_each_atom": {"HSE06": 0.012, "DD-PBE0": 0.012, "r²SCAN": 0.012, "PBEsol": 0.012, "PBEsol on the mesh": 0.012}, "spin_in_its_sphere_in_HSE06": {"s": 0.003, "p": 0.007, "d": 0.002}, "isotropic_a_MHz": {"PBEsol": 95.1, "PBEsol on the mesh": 70.2}, "axial_b_MHz": {"HSE06": 4.64, "DD-PBE0": 4.55, "r²SCAN": 4.86, "PBEsol": 4.38, "PBEsol on the mesh": 4.79}, "principal_values_in_HSE06_MHz": [92.9, 79.6, 78.4], "axis_of_b_in_HSE06": "0.44 -0.44 0.78"}, {"nucleus": "³¹P", "count": 1, "place_Å": "-0.57 -2.27 2.27", "from_the_nearest_atom_with_the_most_spin_Å": 4.83, "neighbours": "3 In at 2.57 Å and 1 Sn at 2.61 Å", "spin_on_each_atom": {"HSE06": 0.029, "DD-PBE0": 0.03, "r²SCAN": 0.03, "PBEsol": 0.031, "PBEsol on the mesh": 0.031}, "spin_in_its_sphere_in_HSE06": {"s": 0.004, "p": 0.013}, "isotropic_a_MHz": {"HSE06": 71.3, "DD-PBE0": 75.4, "r²SCAN": 75.1, "PBEsol": 81.6, "PBEsol on the mesh": 69.8}, "axial_b_MHz": {"HSE06": 8.66, "DD-PBE0": 8.88, "r²SCAN": 8.53, "PBEsol": 8.66, "PBEsol on the mesh": 9.22}, "principal_values_in_HSE06_MHz": [88.6, 63.0, 62.2], "axis_of_b_in_HSE06": "-0.33 -0.67 0.67"}, {"nucleus": "¹¹⁵In", "count": 1, "caution": "Some of these results are doubtful; see the notes after them.", "place_Å": "0.86 -3.79 3.79", "from_the_nearest_atom_with_the_most_spin_Å": 7.22, "neighbours": "4 P at 2.55 to 2.57 Å", "spin_on_each_atom": {"HSE06": 0.006, "DD-PBE0": 0.007, "r²SCAN": 0.007, "PBEsol": 0.008, "PBEsol on the mesh": 0.007}, "spin_in_its_sphere_in_HSE06": {"s": 0.002, "p": 0.003, "d": 0.001}, "isotropic_a_MHz": {"HSE06": 49.5, "DD-PBE0": 57.2, "r²SCAN": 55.5, "PBEsol": 65.9, "PBEsol on the mesh": 41.7}, "axial_b_MHz": {"HSE06": 2.53, "DD-PBE0": 2.64, "r²SCAN": 2.68, "PBEsol": 2.74, "PBEsol on the mesh": 2.81}, "principal_values_in_HSE06_MHz": [54.6, 47.4, 46.6], "axis_of_b_in_HSE06": "0.78 -0.44 0.44", "notes_on_the_results": {"caution": ["Between the one k-point and the mesh, PBEsol differs by over a third in this shell's largest hyperfine coupling, so every method is rough there."]}}], "agreement_between_methods": {"about": "Each is against HSE06. The overlap is 1 − Σ|s − s′|/Σ(|s| + |s′|) over all atoms, and is 1 where their spins are the same. The counts and the mean are over the shells above that have a principal value of 5 MHz or more in HSE06, and the mean is of the changes' sizes, in the principal value whose axis lies nearest to that of HSE06's largest.", "DD-PBE0": {"overlap_of_the_atoms'_spins": 0.96, "shells_with_the_same_sign_of_a": "8 of 8", "same_strongest_shell": true, "mean_change_in_the_largest_principal_value_percent": 6}, "r²SCAN": {"overlap_of_the_atoms'_spins": 0.97, "shells_with_the_same_sign_of_a": "8 of 8", "same_strongest_shell": true, "mean_change_in_the_largest_principal_value_percent": 6}, "PBEsol": {"overlap_of_the_atoms'_spins": 0.91, "shells_with_the_same_sign_of_a": "8 of 8", "same_strongest_shell": true, "mean_change_in_the_largest_principal_value_percent": 12}}, "host_crystal": {"space_group": "F-43m", "primitive_cell_Å": ["2.9534 -2.9534 0.0000", "-2.9534 0.0000 -2.9533", "2.9534 2.9534 0.0000"], "supercell_matrix": [[-3, -6, -3], [-3, 0, 3], [-3, 0, -3]], "nearest_image_Å": 17.7}, "run_times": ["a rough start in PBEsol or PBEsol+U, an HSE06 relaxation, and the couplings in HSE06 and then in the three other methods, and in PBEsol on a mesh, in VASP (215 atoms): 25,376 s on 32 vCPUs (AMD EPYC)."]}